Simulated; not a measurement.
{"formula": "Ca2LaRhPt2Pb3", "space_group": "Amm2", "property": "plasma frequency and Fermi velocity", "method": {"name": "r²SCAN", "program": "The DFT code and BoltzTraP2 26.3.1", "known_error": "In our tests on 28 metals, its plasma frequencies missed the measured ones by 13% in the median and were mostly too high, most of all in the magnets Fe and FeSn, at 1.7 and 2.6 times the measured."}, "notes": ["BoltzTraP2 interpolated the bands from 443 irreducible k-points. The sums over the Fermi surface are at 300 K, without spin–orbit coupling. The plasma frequency is Drude's, unscreened. All electrons are taken to have one mean free path λ, which isn't calculated. Correlations that make electrons heavier are left out."], "values": {"plasma_frequency_eV": 2.99, "rms_fermi_velocity_1e5_m_per_s": 3.54, "resistivity_times_mean_free_path_1e-16_ohm_m2": 22.3, "lowest_plasma_frequency_eV": 2.74, "highest_plasma_frequency_eV": 3.37, "resistivity_times_mean_free_path_along_best_axis_1e-16_ohm_m2": 17.9, "resistivity_times_mean_free_path_along_worst_axis_1e-16_ohm_m2": 26.1}, "structure": {"cell": {"a": 3.944, "b": 13.571, "c": 7.912}, "sites": [["Ca", "4d", 0, 0.2023, 0], ["La", "2a", 0, 0, 0.3856], ["Rh", "2a", 0, 0, 0.7885], ["Pt", "4e", 0.5, 0.1624, 0.3012], ["Pb", "2b", 0.5, 0, 0.0432], ["Pb", "4e", 0.5, 0.1347, 0.672]], "relaxed_in": "r²SCAN", "starting_structure": "a calculated one from the Open Quantum Materials Database"}, "ground_state": {"method": "r²SCAN", "program": "dft", "energy_above_hull_meV_per_atom": 0, "magnetic_order": "none"}, "notes_on_the_results": {"notes": ["The plasma frequency is 3.37 eV along a, 2.83 along c and 2.74 along b, with a root mean square of 2.99. On their own k-mesh, these sums have 0.65 states per eV and atom at the Fermi level.", "The resistivity times λ is 17.9 × 10⁻¹⁶ Ω m² along a, 25.0 along c and 26.1 along b, with a harmonic mean of 22.3."]}, "run_times": {"this_property": ["r²SCAN single point with band energies (9 atoms, 224 k-points, bands at 73 k-points): 63 s on 4 vCPUs (Intel Xeon).", "r²SCAN single point with band energies, 4 runs (9 atoms, 224 k-points): from 17 s (bands at 180 k-points) to 49 s (bands at 320 k-points) on 16 vCPUs (Intel Xeon), summing to 2.3 min.", "BoltzTraP2, band interpolation and Boltzmann transport, 3 runs (9 atoms, 6 bands): from 5 s (180 irreducible k-points) to 7 s (73 irreducible k-points) on 4 vCPUs (AMD EPYC), summing to 18 s.", "Together these used 42 vCPU-minutes."]}}